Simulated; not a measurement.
{"material": "amorphous Ga₀.₉Y₀.₁O₁.₅ on monolayer WSe₂", "family": "amorphous insulators on monolayer channels", "design": {"channel": "WSe2", "host": "Ga", "guest": "Y", "share": 0.1, "nitrogen": 0}, "what": "one cell of amorphous Ga₀.₉Y₀.₁O₁.₅", "formula": "Ga43Y5O72", "method": "Quenched from the melt with the learned potential PET-MAD, which also gave the vibrations, and relaxed with its cell in r²SCAN (our DFT code). The gap with vibrations is from one snapshot, so its difference from the gap at rest is noisy. A gap is at Γ. It passes over one filled level for every 20 anions, and up to as many empty ones that are spread over fewer than ten atoms. The optical permittivity is from r²SCAN in VASP.", "check_against_measurements": {"summary": "This method failed its check, against 20 barriers for holes by photoemission on MoS₂ and WS₂ of one or more layers. A change of insulator was 1.31 eV off (root mean square), where 0.5 was allowed and predicting no change gives 1.28. The values were 1.0 eV off, and the worst, one each of TiO₂ and ZnO, 2.5 eV. Three changes of channel on silica were 0.95 eV off, against 0.57. Six conduction edges by internal photoemission were from 0.4 eV too low to 1.4 eV too high. These figures are from before hydrogen was tethered to the anions in the melt. The channel's gap, which the barrier for electrons subtracts, is unchecked, as are the density, the permittivity and the bonds.", "properties": {}}, "caveats": ["By our own rule, a cell is partly crystallised if its cations' strongest Bragg peak is over half a perfect crystal's. Glassy ones have 0.15 to 0.4 of it, and some lie between.", "The hybrid's gaps of these glasses can miss those of real films by about 2 eV either way. Silica's is 9.9 eV against a measured 8.9 (Afanas'ev and Stesmans, 2000)."], "quench_ps": 14.4, "partly_crystallised": false, "density_g_cm3": 5.249, "optical_permittivity_zz": 3.555, "gap_ev": {"r2scan": 2.821, "hse06": 3.95, "dielectric_dependent_pbe0": 4.995, "dielectric_dependent_pbe0_with_vibrations": 4.758}, "cations": {"Ga": {"anions_around": 4.442, "median_bond_angstrom": 1.883}, "Y": {"anions_around": 6.6, "median_bond_angstrom": 2.31}}, "largest_force_left_ev_angstrom": 0.024, "structure_from_learned_potential": {"lattice_angstrom": [[11.33, 0.0, 0.0], [0.0, 11.33, 0.0], [0.0, 0.0, 11.33]], "sites_fractional": [["O", 0.9053, 0.5979, 0.4393], ["O", 0.5753, 0.5377, 0.0334], ["O", 0.6859, 0.802, 0.0603], ["O", 0.4554, 0.7719, 0.982], ["Ga", 0.5512, 0.2051, 0.9102], ["O", 0.6926, 0.9876, 0.6636], ["Ga", 0.1588, 0.2241, 0.6704], ["O", 0.7801, 0.8144, 0.8073], ["Ga", 0.0473, 0.0009, 0.649], ["O", 0.6319, 0.9721, 0.3991], ["O", 0.9287, 0.4148, 0.7613], ["O", 0.2302, 0.5255, 0.5764], ["Ga", 0.388, 0.7675, 0.3674], ["O", 0.0043, 0.1601, 0.6306], ["Ga", 0.6083, 0.5832, 0.3822], ["O", 0.5995, 0.9753, 0.8746], ["Ga", 0.923, 0.18, 0.4917], ["Ga", 0.7983, 0.7541, 0.9598], ["Ga", 0.1591, 0.3986, 0.9124], ["Ga", 0.9693, 0.7899, 0.759], ["Ga", 0.2944, 0.0632, 0.8407], ["O", 0.4439, 0.1504, 0.3388], ["Ga", 0.0578, 0.6699, 0.0515], ["Ga", 0.4493, 0.2025, 0.631], ["O", 0.4624, 0.0241, 0.5805], ["Ga", 0.3212, 0.9485, 0.5921], ["Ga", 0.6608, 0.4907, 0.8955], ["O", 0.9726, 0.9534, 0.7913], ["Ga", 0.7482, 0.9345, 0.5145], ["O", 0.309, 0.4695, 0.897], ["O", 0.3126, 0.1676, 0.7002], ["Ga", 0.557, 0.8957, 0.0061], ["O", 0.7265, 0.3417, 0.6699], ["O", 0.5578, 0.1616, 0.7522], ["O", 0.1789, 0.2918, 0.0342], ["O", 0.72, 0.6514, 0.2811], ["Ga", 0.479, 0.3083, 0.2874], ["Ga", 0.1701, 0.9401, 0.0971], ["O", 0.3608, 0.5602, 0.1091], ["O", 0.3365, 0.3858, 0.3483], ["O", 0.3452, 0.9219, 0.3494], ["O", 0.6448, 0.5608, 0.7399], ["Ga", 0.6974, 0.1777, 0.6496], ["Ga", 0.006, 0.0693, 0.9008], ["O", 0.5415, 0.9659, 0.1518], ["O", 0.3929, 0.1561, 0.9402], ["O", 0.8704, 0.2191, 0.1365], ["O", 0.4936, 0.6721, 0.4645], ["O", 0.6388, 0.256, 0.2901], ["O", 0.0897, 0.7253, 0.4711], ["O", 0.4391, 0.3869, 0.6465], ["Ga", 0.9265, 0.5497, 0.8505], ["Ga", 0.4929, 0.6653, 0.0986], ["O", 0.1884, 0.2576, 0.5056], ["O", 0.9236, 0.3361, 0.455], ["O", 0.1752, 0.3682, 0.7513], ["O", 0.3192, 0.7863, 0.5488], ["O", 0.5341, 0.3696, 0.894], ["O", 0.2609, 0.9513, 0.9602], ["Y", 0.7255, 0.3442, 0.1357], ["Ga", 0.5952, 0.4311, 0.6317], ["Ga", 0.4317, 0.4424, 0.0057], ["Y", 0.6812, 0.8482, 0.2555], ["O", 0.5741, 0.2305, 0.5315], ["Ga", 0.4221, 0.018, 0.2439], ["O", 0.6726, 0.5026, 0.5063], ["Ga", 0.116, 0.638, 0.3378], ["O", 0.765, 0.3722, 0.9448], ["O", 0.5024, 0.7351, 0.2451], ["O", 0.0616, 0.0577, 0.0535], ["O", 0.845, 0.007, 0.9586], ["O", 0.7917, 0.5935, 0.9342], ["O", 0.9609, 0.7488, 0.9436], ["O", 0.2798, 0.6482, 0.3267], ["Y", 0.8569, 0.4703, 0.5839], ["O", 0.5283, 0.4791, 0.2835], ["Ga", 0.3137, 0.2073, 0.0736], ["Ga", 0.9959, 0.3633, 0.3102], ["Ga", 0.2188, 0.4081, 0.461], ["Ga", 0.4466, 0.7012, 0.619], ["O", 0.9497, 0.8723, 0.6015], ["O", 0.0062, 0.6585, 0.2115], ["O", 0.8574, 0.8606, 0.3794], ["Ga", 0.8674, 0.5902, 0.282], ["Ga", 0.6103, 0.1356, 0.4016], ["O", 0.0573, 0.5285, 0.9544], ["Ga", 0.7835, 0.0913, 0.0798], ["O", 0.3588, 0.9272, 0.7587], ["Ga", 0.5331, 0.9588, 0.7193], ["O", 0.6498, 0.1772, 0.0371], ["O", 0.7746, 0.1168, 0.5048], ["O", 0.9063, 0.6413, 0.7089], ["Ga", 0.0325, 0.217, 0.0928], ["Ga", 0.1879, 0.6869, 0.5983], ["O", 0.7498, 0.7658, 0.5486], ["Ga", 0.8566, 0.2907, 0.8397], ["O", 0.9848, 0.2346, 0.9252], ["O", 0.1019, 0.9329, 0.2486], ["Y", 0.2865, 0.7742, 0.8818], ["O", 0.5534, 0.7914, 0.6965], ["O", 0.134, 0.7501, 0.7397], ["Y", 0.1831, 0.0941, 0.362], ["O", 0.4244, 0.3177, 0.125], ["Ga", 0.7689, 0.9884, 0.8161], ["O", 0.811, 0.9857, 0.1989], ["O", 0.1826, 0.7679, 0.0547], ["O", 0.8775, 0.4401, 0.2259], ["Ga", 0.9465, 0.9649, 0.2856], ["O", 0.3575, 0.6324, 0.7333], ["Ga", 0.9183, 0.7539, 0.4925], ["Ga", 0.7029, 0.7166, 0.6969], ["O", 0.1387, 0.0958, 0.7951], ["O", 0.9942, 0.077, 0.3935], ["O", 0.283, 0.08, 0.1723], ["Ga", 0.3152, 0.469, 0.7239], ["O", 0.1103, 0.4749, 0.3543], ["O", 0.8009, 0.151, 0.7769], ["O", 0.0865, 0.2457, 0.2482], ["O", 0.1781, 0.0016, 0.5484], ["Ga", 0.366, 0.5223, 0.265]]}, "structure_after_r2scan": {"lattice_angstrom": [[11.571, 0.102, 0.035], [0.102, 11.173, -0.077], [0.035, -0.077, 11.245]], "sites_fractional": [["O", 0.9027, 0.5961, 0.4409], ["O", 0.5738, 0.5421, 0.032], ["O", 0.6846, 0.8067, 0.055], ["O", 0.452, 0.7761, 0.983], ["Ga", 0.5525, 0.2008, 0.9128], ["O", 0.6859, 0.9879, 0.6612], ["Ga", 0.1588, 0.2268, 0.6733], ["O", 0.7799, 0.8183, 0.8044], ["Ga", 0.0479, 0.9917, 0.6389], ["O", 0.636, 0.9745, 0.3961], ["O", 0.9234, 0.4076, 0.7592], ["O", 0.2419, 0.5271, 0.5711], ["Ga", 0.3861, 0.7695, 0.3693], ["O", 0.0082, 0.1542, 0.6373], ["Ga", 0.6053, 0.5845, 0.3803], ["O", 0.5948, 0.978, 0.8753], ["Ga", 0.9243, 0.178, 0.4993], ["Ga", 0.7997, 0.7584, 0.9566], ["Ga", 0.1637, 0.3979, 0.9117], ["Ga", 0.9824, 0.7847, 0.7647], ["Ga", 0.2938, 0.0695, 0.8435], ["O", 0.4471, 0.1537, 0.3379], ["Ga", 0.0561, 0.6695, 0.0487], ["Ga", 0.4489, 0.2049, 0.6296], ["O", 0.4611, 0.0214, 0.5748], ["Ga", 0.3211, 0.9535, 0.5922], ["Ga", 0.6633, 0.4933, 0.8979], ["O", 0.0343, 0.9406, 0.7958], ["Ga", 0.7481, 0.937, 0.5124], ["O", 0.3125, 0.4611, 0.8975], ["O", 0.3117, 0.1649, 0.6897], ["Ga", 0.5531, 0.8977, 0.0071], ["O", 0.7215, 0.342, 0.6705], ["O", 0.5534, 0.1593, 0.7508], ["O", 0.175, 0.2924, 0.036], ["O", 0.7185, 0.6497, 0.2802], ["Ga", 0.4782, 0.3113, 0.2837], ["Ga", 0.1668, 0.938, 0.0952], ["O", 0.3614, 0.5626, 0.1071], ["O", 0.3323, 0.3848, 0.3432], ["O", 0.3423, 0.9258, 0.351], ["O", 0.6486, 0.564, 0.7408], ["Ga", 0.6938, 0.177, 0.647], ["Ga", 0.0148, 0.0702, 0.8967], ["O", 0.5387, 0.9695, 0.1541], ["O", 0.3954, 0.1571, 0.9418], ["O", 0.8702, 0.21, 0.1434], ["O", 0.4918, 0.6746, 0.4647], ["O", 0.6363, 0.2596, 0.2884], ["O", 0.0847, 0.7265, 0.4722], ["O", 0.4416, 0.386, 0.6477], ["Ga", 0.9278, 0.5451, 0.8494], ["Ga", 0.4882, 0.668, 0.099], ["O", 0.1812, 0.2579, 0.5044], ["O", 0.9242, 0.3358, 0.4626], ["O", 0.1749, 0.3785, 0.7468], ["O", 0.3171, 0.7859, 0.5506], ["O", 0.5403, 0.3675, 0.8947], ["O", 0.2616, 0.9549, 0.9632], ["Y", 0.7313, 0.339, 0.1383], ["Ga", 0.5935, 0.4338, 0.6325], ["Ga", 0.4359, 0.442, 0.0036], ["Y", 0.6807, 0.848, 0.2515], ["O", 0.575, 0.2274, 0.5313], ["Ga", 0.4173, 0.0202, 0.2441], ["O", 0.668, 0.5022, 0.5043], ["Ga", 0.1145, 0.6422, 0.3342], ["O", 0.7643, 0.373, 0.9485], ["O", 0.5017, 0.7385, 0.2466], ["O", 0.0571, 0.0543, 0.0548], ["O", 0.8545, 1.0, 0.944], ["O", 0.7941, 0.5951, 0.9324], ["O", 0.9595, 0.7496, 0.9427], ["O", 0.2757, 0.6539, 0.3241], ["Y", 0.8484, 0.4731, 0.587], ["O", 0.5206, 0.4819, 0.2849], ["Ga", 0.3106, 0.2106, 0.0743], ["Ga", 0.9952, 0.3647, 0.3176], ["Ga", 0.218, 0.407, 0.4581], ["Ga", 0.4444, 0.702, 0.6205], ["O", 0.9434, 0.8712, 0.6117], ["O", 0.0036, 0.6594, 0.2101], ["O", 0.8579, 0.8597, 0.3828], ["Ga", 0.8663, 0.5916, 0.2829], ["Ga", 0.6061, 0.1371, 0.3958], ["O", 0.0569, 0.5258, 0.9533], ["Ga", 0.7946, 0.0824, 0.0731], ["O", 0.357, 0.9312, 0.7587], ["Ga", 0.5288, 0.964, 0.7166], ["O", 0.6599, 0.1695, 0.0319], ["O", 0.78, 0.1149, 0.5079], ["O", 0.9166, 0.6387, 0.7094], ["Ga", 0.0296, 0.2166, 0.0948], ["Ga", 0.1881, 0.6856, 0.5918], ["O", 0.749, 0.7659, 0.5497], ["Ga", 0.8523, 0.2871, 0.841], ["O", 0.9736, 0.2321, 0.9321], ["O", 0.1014, 0.928, 0.2484], ["Y", 0.2869, 0.776, 0.8795], ["O", 0.5492, 0.7944, 0.6967], ["O", 0.141, 0.7323, 0.7407], ["Y", 0.1781, 0.0918, 0.3614], ["O", 0.4237, 0.3179, 0.1224], ["Ga", 0.7542, 0.9907, 0.8172], ["O", 0.8191, 0.9717, 0.1902], ["O", 0.1782, 0.7666, 0.0492], ["O", 0.8788, 0.4376, 0.2288], ["Ga", 0.9473, 0.9602, 0.2862], ["O", 0.3684, 0.6295, 0.74], ["Ga", 0.9147, 0.752, 0.4988], ["Ga", 0.6963, 0.7231, 0.6976], ["O", 0.1485, 0.1326, 0.818], ["O", 0.994, 0.0716, 0.3981], ["O", 0.2809, 0.0853, 0.1761], ["Ga", 0.3171, 0.4704, 0.7238], ["O", 0.1087, 0.4773, 0.3553], ["O", 0.7962, 0.1484, 0.7743], ["O", 0.0817, 0.2438, 0.2509], ["O", 0.1784, 0.9981, 0.546], ["Ga", 0.3615, 0.5238, 0.2637]]}, "run_times": ["r²SCAN and HSE06 on the channel in our DFT code, 2 runs (3 to 12 atoms): 24 to 45 s each on 16 vCPUs (AMD EPYC, Intel Xeon).", "melt, quench and vibrations of the glass with PET-MAD, 6 runs (120 atoms): 2,027 to 2,249 s each on 4 vCPUs (AMD EPYC).", "r²SCAN relaxation of the glass in our DFT code, 6 runs (120 atoms): 120 to 262 s each on 16 vCPUs (AMD EPYC).", "levels of the glass in our DFT code, once with HSE06 and twice with dielectric-dependent PBE0, 6 runs (120 atoms): 415 to 576 s each on 16 vCPUs (AMD EPYC, Intel Xeon).", "melt and quench of the film with PET-MAD, 16 runs (157 atoms): 1,183 to 3,235 s each on 4 vCPUs (AMD EPYC, Intel Xeon).", "relaxation of the sheet on the film with PET-MAD and D3, 16 runs (193 atoms): 450 to 908 s each on 4 vCPUs (AMD EPYC).", "r²SCAN+rVV10 relaxation of the stack in our DFT code, 16 runs (193 atoms): 82 to 272 s each on 16 vCPUs (AMD EPYC, Intel Xeon)."]}